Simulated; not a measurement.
{"formula": "SrGaGe", "space_group": "P6_3/mmc", "property": "vacancy", "of": {"defect": "Ga vacancy", "charge": 0}, "method": {"name": "r²SCAN supercell, relaxed in a fixed cell", "program": "dft", "known_error": "In 25 pure metals the vacancy's energy was 0.3 eV from the measured one on average and up to 1.1 eV off; no alloy or metallic compound was checked, and of magnetic compounds only two oxides, whose O vacancies were 0.3 and 0.9 eV too high."}, "notes": ["It is in a supercell of 84 atoms that repeats every 11.3 Å.", "Its cell was run without spin, so no moment was looked for.", "In the compound the chemical potential of Ga is at most its element's, and wherever it is lower, the vacancy costs less by as much."], "caution": "The crystal's structure or ground state is in some doubt; see the notes after the results.", "structure": {"cell": {"a": 4.256, "c": 19.039}, "sites": [["Sr", "2a", 0, 0, 0], ["Sr", "2b", 0, 0, 0.25], ["Ga", "4f", "1/3", "2/3", 0.1437], ["Ge", "4f", "1/3", "2/3", 0.6122]], "relaxed_in": "r²SCAN", "starting_structure": "a calculated one from the Materials Project"}, "values": {"formation_energy_with_its_atom_put_in_its_element_eV": 0.62, "the_same_with_no_atom_moved_eV": 1.35, "element_as": "α-Ga (space group Cmce)", "change_of_net_moment_muB": null}, "ground_state": {"method": "r²SCAN", "program": "dft", "energy_above_hull_meV_per_atom": 0, "magnetic_order": "none"}, "notes_on_the_results": {"notes": ["Relaxing moves the nearest atoms: 3 Ge by 0.10 Å inwards.", "A learned potential (PET-OMat) gave DFT its first guess, and found no other low minimum by pushing the atoms around this vacancy.", "The remaining notes are on the crystal's structure and ground state.", "Learned potentials relaxed some other structures of this formula and put them higher, and DFT didn't calculate them, so one may still be lower."]}, "run_times": {"this_property": ["The learned potential PET-OMat, relaxations of a supercell with a vacancy (83 atoms, 1 defect position): 33 s on 16 vCPUs (Intel Xeon).", "r²SCAN relaxation in a fixed cell, 2 runs (18 k-points, 5 steps): 1.8 min (83 atoms) and 2.1 min (84 atoms) on 16 vCPUs (AMD EPYC).", "r²SCAN single point, 2 runs (12 atoms): 11 s (126 k-points) and 28 s (525 k-points) on 4 vCPUs (AMD EPYC).", "r²SCAN single point, 2 runs (83 atoms): 69 s (18 k-points) and 3.1 min (75 k-points) on 16 vCPUs (AMD EPYC).", "Together these used 2.4 vCPU-hours.", "Its runs, timed or not, include those on the perfect crystal, but not any shared ones behind its element's energy."]}}